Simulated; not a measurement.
{"formula": "ZnP", "space_group": "P-1", "property": "lattice thermal conductivity", "of": {"temperature_K": 600}, "method": {"name": "the phonons' Boltzmann equation with three-phonon, four-phonon and isotope scattering but none by electrons, and wave-like tunnelling between branches, on forces from r²SCAN", "program": "The DFT code, phono3py 4.13 and FourPhonon 1.3, with our own scripts for the force constants", "known_error": "In our test of r²SCAN near 300 K on 7 crystals with such strongly damped phonons, it was typically a factor of 1.4 from the measured value, and mostly too low. None of those was a metal or a magnet, or held hydrogen."}, "notes": ["The conductivity is a mean over directions, for the perfect lattice as it is at 0 K, whether or not that survives to this temperature.", "The force constants were fitted to the forces in 250 randomly displaced supercells, without the long-range forces of Born charges, which need a gap.", "In r²SCAN the crystal has no gap, or one of under 0.1 eV. Heat that electrons carry, which is most of a good metal's, is left out, and so is their scattering of phonons. In our test, InAs, InSb and black phosphorus, whose calculated gaps are under 0.1 eV, came within 13% of their measured conductivities. Cu, TiC and θ-TaN came within 15% of the lattice's part in published calculations that have that scattering, but W was 4 times as high. Al was about 2 to 3.5 times as high as published even without it. TiN, HfN, TaC and NbC, which were checked for their high values, were 4 to 9 times as high as published lattice parts.", "The strongest bonds set the cubic forces' share, which says little of a loosely held atom.", "The carriers' medians are weighted by the heat that each mode carries, and that of the free path needn't be the product of the other two. These medians follow whichever modes still carry the heat, so more scattering can raise them.", "The carriers' speed along a direction is only its part that way, and the figures that name no direction are of the mean.", "Branches are counted from the lowest at each wavevector.", "The phonons' mesh has 3,757 wavevectors, and a listed mode's share of the heat is that of all its equivalent wavevectors together. The modes nearest Γ also stand for the longer waves that the mesh misses, so their shares, and those of the lowest frequencies, depend on the mesh. The four-phonon rates are sampled at random, so the lifetime and share of a mode that is scattered mostly that way can be far off.", "Tunnelling between branches is in the conductivity, and is left out of the shares of the heat and of the medians.", "The heat capacity and the diffusivity too are the vibrations' alone.", "The supercells' electrons are smeared by 0.2 eV, which weakens any anomaly that comes from the Fermi surface.", "Wavevectors q are in the reciprocal axes of the conventional cell."], "caution": "Some of these results are doubtful; see the notes after them.", "structure": {"cell": {"a": 4.02, "b": 4.031, "c": 5.526, "alpha": 90.75, "beta": 107.4, "gamma": 119.54}, "sites": [["Zn", "2i", 0.0659, 0.2327, 0.2115], ["P", "2i", 0.449, 0.9145, 0.292]], "relaxed_in": "r²SCAN", "starting_structure": "a calculated one from the Alexandria database"}, "values": {"conductivity_W_per_m_K": 2.9, "conductivity_by_axis_W_per_m_K": {"a": 3.2, "b": 3.8, "c": 1.6}, "principal_conductivities_W_per_m_K": [1.3, 3.2, 4.1], "isotopically_pure_conductivity_W_per_m_K": 2.9, "conductivity_in_100_nm_grains_W_per_m_K": 2.0, "conductivity_by_axis_within_one_100_nm_grain_W_per_m_K": {"a": 2.2, "b": 2.6, "c": 1.2}, "frequency_below_which_heat_is_carried_in_100_nm_grains_cm-1": {"50%": 69, "90%": 150}, "percent_of_heat_by_the_lowest_three_branches_in_100_nm_grains": 66, "lattice_thermal_diffusivity_mm2_per_s": 1.3, "isochoric_heat_capacity_MJ_per_m3_K": 2.21, "heat_carriers": {"median_free_path_nm": 20, "median_speed_km_per_s": 2.9, "median_lifetime_ps": 7.0, "percent_of_heat_capacity_that_carries_half_the_heat": 0.8}, "heat_carriers_along_the_best_direction": {"median_speed_km_per_s": 2.4, "median_lifetime_ps": 6.5, "percent_of_heat_capacity_that_carries_half_the_heat": 0.61}, "heat_carriers_along_the_worst_direction": {"median_speed_km_per_s": 1.6, "median_lifetime_ps": 5.4, "percent_of_heat_capacity_that_carries_half_the_heat": 0.68}, "frequency_below_which_heat_is_carried_cm-1": {"50%": 55, "90%": 136}, "percent_of_heat_by_frequency_cm-1": {"0 to 20": 10, "20 to 40": 28, "40 to 60": 17, "60 to 80": 16, "80 to 100": 8, "100 to 120": 5, "120 to 140": 6, "140 to 160": 3, "160 to 180": 3, "over 180": 3}, "percent_of_heat_by_branch": {"1": 14, "2": 36, "3": 25, "4": 7, "5": 6, "6": 10, "7 to 12": 3}, "modes_that_carry_the_most_heat": [{"branch": 3, "at": "q = (1/17, −1/17, 0)", "equivalent_wavevectors": 2, "frequency_cm-1": 34, "speed_km_per_s": 5.9, "lifetime_ps": 55, "percent_of_heat": 4.0}, {"branch": 2, "at": "q = (1/17, −1/17, 0)", "equivalent_wavevectors": 2, "frequency_cm-1": 18, "speed_km_per_s": 3.1, "lifetime_ps": 150, "percent_of_heat": 2.9}, {"branch": 2, "at": "q = (0, 1/17, 0)", "equivalent_wavevectors": 2, "frequency_cm-1": 18, "speed_km_per_s": 3.2, "lifetime_ps": 130, "percent_of_heat": 2.7}, {"branch": 3, "at": "q = (1/17, 0, 0)", "equivalent_wavevectors": 2, "frequency_cm-1": 34, "speed_km_per_s": 5.9, "lifetime_ps": 38, "percent_of_heat": 2.6}, {"branch": 3, "at": "q = (0, 1/17, 0)", "equivalent_wavevectors": 2, "frequency_cm-1": 36, "speed_km_per_s": 6.3, "lifetime_ps": 27, "percent_of_heat": 2.2}, {"branch": 3, "at": "q = (0, 1/17, −1/13)", "equivalent_wavevectors": 2, "frequency_cm-1": 35, "speed_km_per_s": 6.0, "lifetime_ps": 29, "percent_of_heat": 2.0}, {"branch": 2, "at": "q = (1/17, 0, 0)", "equivalent_wavevectors": 2, "frequency_cm-1": 21, "speed_km_per_s": 3.3, "lifetime_ps": 64, "percent_of_heat": 1.4}, {"branch": 3, "at": "q = (1/17, 0, −1/13)", "equivalent_wavevectors": 2, "frequency_cm-1": 34, "speed_km_per_s": 5.5, "lifetime_ps": 19, "percent_of_heat": 1.2}], "heat_capacity_weighted_anharmonic_linewidth_percent_of_frequency": 6.1, "that_linewidth_without_four_phonon_scattering_percent": 3.5, "cubic_forces_at_classical_thermal_displacements_percent_of_harmonic": 29, "four_phonon_percent_of_heat_carrying_phonons_scattering": 35, "tunnelling_percent_of_conductivity": 5}, "ground_state": {"method": "r²SCAN", "program": "dft", "energy_above_hull_meV_per_atom": 79, "magnetic_order": "none"}, "notes_on_the_results": {"notes": ["The direction of the lowest principal value lies 4° from the normal to a and b.", "The conductivity would be 66% higher without four-phonon scattering, and 1% lower in the relaxation-time approximation.", "Our own correction for the longest sound waves, which phono3py's mesh samples poorly, gives 12% of the conductivity.", "The grains' walls are taken to scatter every phonon. The conductivity in grains includes 0.14 W/(m K) of tunnelling, which was calculated again with the walls' scattering added to the modes' widths. The values by axis within one grain include tunnelling.", "Tunnelling isn't calculated again for the mean values without four-phonon scattering and with one isotope of each element, but is held at 0.14 W/(m K).", "By the fitted force constants, the lowest optical mode at Γ is 62 cm⁻¹, with 76% of its kinetic energy on Zn and 24% on P; and the lowest mode of the waves that double the cell, at q = (0, 0, 1/2), is 35 cm⁻¹, with 70% of its kinetic energy on Zn and 30% on P. Under 40 cm⁻¹ the fit can be off by tens of cm⁻¹, and can hide a weak instability. A mode can be low because its atoms are heavy, so these shares needn't show which atom is held most loosely.", "At 600 K its phonons are strongly damped. Heat then also shifts their frequencies, which is left out, and can change the value by a third or more.", "A separate calculation of its harmonic spectrum, by frozen waves, found no imaginary mode at its own wavevectors.", "The remaining notes are on the crystal's structure and ground state.", "Another structure of this formula, one built by analogy in space group Pbca, lies 37 meV per atom below the crystal.", "The ground state's bands, in r²SCAN, touch or overlap only slightly, and that functional can close a real gap."]}, "run_times": {"this_property": ["Drawing of randomly displaced supercells: 1 s on 4 vCPUs (Intel Xeon).", "r²SCAN single point, 230 runs: from 5 s (16 atoms, 80 k-points) to 53 s (32 atoms, 100 k-points) on 16 vCPUs (Intel Xeon), summing to 61 min.", "r²SCAN single point, 24 runs (16 atoms): from 20 s to 27 s (both of those: 60 k-points) on 4 vCPUs (Intel Xeon), summing to 9.0 min.", "phono3py and FourPhonon, phonon Boltzmann transport with three-phonon scattering and randomly sampled four-phonon processes, after a fit of force constants to given forces (4 atoms, 3,757 three-phonon q-points): 16 min on 16 vCPUs (AMD EPYC).", "Together these used 21 vCPU-hours."]}}